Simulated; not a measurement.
{"formula": "Ag3In(IO3)6", "space_group": "P-1", "property": "relaxed structure and formation energy", "method": {"name": "r²SCAN", "program": "our DFT code", "known_error": "On oxides and halides in our tests, it missed measured formation enthalpies by 0.07 eV per atom and volumes by 1% on average. Its competing phases and elements may have used any of our builds. Put on one zero, their energies agreed within 0.13 meV per atom in nine of ten, but about one magnetic run in fifty ended in another state."}, "notes": ["A learned potential took the relaxation's first steps, and DFT finished it. No distortion of lower symmetry was looked for, except any that an order of spins or orbitals brings, so the crystal may be unstable against one.", "The values with spin–orbit coupling rest on a further run, with no atom moved. All the others leave it out. In our tests on six compounds, our DFT code and VASP differed by 0.01 eV per atom on average in the coupling's effect on the formation energy.", "The hull is built from a list of measured and predicted phases of these elements, in the same method. Most of those were relaxed by a learned potential and then loosely by DFT, which in a few left the potential's cell as it was.", "In our tests the cohesive energies of 22 transition metals missed by 0.4 eV per atom on average, and a compound carries its elements' errors in proportion.", "A label such as Ag1 counts that element's sites, in the structure's order.", "Our list of phases has no other structure of this formula, so none was compared.", "r²SCAN puts Cu's and Ag's filled d levels too high, so such a compound's gap is typically 0.8 to 1.5 eV too narrow, and can close.", "With spin–orbit coupling a gap in r²SCAN is usually too narrow, so it needn't be nearer the real one than the gap without."], "caution": "Some of these results are doubtful; see the notes after them.", "values": {"formation_energy_eV_per_atom": -0.445, "energy_above_hull_meV_per_atom": 5, "cohesive_energy_eV_per_atom": 2.93, "band_gap_eV": 2.58, "gap_is_direct": true, "least_direct_gap_eV": 2.58, "density_g_per_cm3": 5.64, "volume_Å3_per_atom": 15.66, "magnetic_order": "none", "formation_energy_with_spin_orbit_eV_per_atom": -0.43, "band_gap_with_spin_orbit_eV": 2.48, "least_direct_gap_with_spin_orbit_eV": 2.48, "dimensions_of_bonding": 3, "is_polar": false, "nearest_neighbours_Å": {"I–O": 1.8, "In–O": 2.11, "Ag–O": 2.32}, "neighbours": {"Ag1": "6 O (2 at 2.32, 2 at 2.68 and 2 at 2.74 Å, the nearest two 180° apart)", "Ag2": "6 O (2 at 2.41, 2 at 2.53 and 2 at 2.65 Å)", "Ag3": "6 O (5 at 2.32 to 2.62 and 1 at 3.00 Å) [2 more O at 3.30 to 3.33 Å]", "Ag4": "7 O (4 at 2.34 to 2.56 and 3 at 2.88 to 2.98 Å)", "In1 and In2": "6 O at 2.11 to 2.17 Å [InO₆ octahedron, angles 82 to 98°]", "I1, I2, I3 and I4": "3 O at 1.80 to 1.86 Å [IO₃ trigonal pyramid]", "I5 and I6": "4 O (3 at 1.82 to 1.88 and 1 at 2.43 to 2.47 Å) [IO₃ trigonal pyramid]", "O1, O2 and O17": "1 I at 1.82 to 1.83 Å and 2 Ag (1 at 2.32 to 2.43 and 1 at 2.62 to 2.88 Å)", "O3, O6, O13 and O16": "1 I at 1.83 to 1.85 Å and 1 In at 2.11 to 2.17 Å (I–O–In 139 to 148°)", "O4 and O8": "1 I at 1.82 Å and 2 Ag (1 at 2.32 to 2.55 and 1 at 2.98 to 3.00 Å)", "O5 and O12": "1 I at 1.82 to 1.84 Å and 1 Ag at 2.34 to 2.52 Å (I–O–Ag 101 to 113°)", "O7": "1 I at 1.80 Å and 1 Ag at 2.91 Å (I–O–Ag 113°)", "O9 and O10": "1 I at 1.86 to 1.88 Å, 1 In at 2.15 to 2.16 Å (I–O–In 129 to 135°) and 1 Ag at 2.53 to 2.68 Å", "O11": "1 I at 1.80 Å", "O14 and O18": "1 I at 1.82 to 1.83 Å and 2 Ag at 2.46 to 2.65 Å", "O15": "3 I (1 at 1.85, 1 at 2.43 and 1 at 2.47 Å)"}, "shortest_distances_of_other_pairs_Å": {"Ag–I": 3.32, "Ag–Ag": 3.81}, "lowest_mixture_of_other_formulas": [{"formula": "AgIn(IO3)4", "space_group": "P2_1/c", "share_of_atoms": 0.643, "formation_energy_eV_per_atom": -0.522}, {"formula": "AgIO3", "space_group": "Pbca", "share_of_atoms": 0.357, "formation_energy_eV_per_atom": -0.319, "structure_is_from": "the Materials Project"}], "energy_above_that_mixture_meV_per_atom": 5}, "measured": ["Measured at an unlisted temperature: a = 8.116 Å, b = 10.426 Å, c = 11.110 Å, α = 75.09°, β = 89.91° and γ = 76.20° (Park et al., Chemistry of Materials, 2020; COD 4003532). The relaxed volume is 0.4% smaller. In the measured cell, the relaxed fractional coordinates put every atom within 0.14 Å of its measured place.", "Measured: volume 15.72 Å³/atom (296 K, diffraction)."], "structure": {"cell": {"a": 8.087, "b": 10.443, "c": 11.128, "alpha": 74.99, "beta": 89.75, "gamma": 75.46}, "sites": [["Ag", "1a", 0, 0, 0], ["Ag", "1f", 0.5, 0, 0.5], ["Ag", "2i", 0.0732, 0.6112, 0.0926], ["Ag", "2i", 0.3851, 0.4003, 0.3754], ["In", "1b", 0, 0, 0.5], ["In", "1d", 0.5, 0, 0], ["I", "2i", 0.04, 0.6173, 0.6028], ["I", "2i", 0.1718, 0.2002, 0.1621], ["I", "2i", 0.2337, 0.807, 0.281], ["I", "2i", 0.2662, 0.196, 0.6888], ["I", "2i", 0.3246, 0.8112, 0.7521], ["I", "2i", 0.472, 0.3799, 0.9196], ["O", "2i", 0.0443, 0.785, 0.8945], ["O", "2i", 0.0453, 0.8231, 0.1826], ["O", "2i", 0.0397, 0.1969, 0.4234], ["O", "2i", 0.0541, 0.4186, 0.2469], ["O", "2i", 0.1418, 0.3931, 0.4895], ["O", "2i", 0.1431, 0.9549, 0.3442], ["O", "2i", 0.2128, 0.6673, 0.4099], ["O", "2i", 0.2064, 0.3393, 0.0362], ["O", "2i", 0.2363, 0.9553, 0.6088], ["O", "2i", 0.2709, 0.0541, 0.0958], ["O", "2i", 0.2746, 0.3376, 0.7512], ["O", "2i", 0.3142, 0.6687, 0.6896], ["O", "2i", 0.3472, 0.0486, 0.8266], ["O", "2i", 0.3592, 0.5897, 0.1857], ["O", "2i", 0.4218, 0.618, 0.9341], ["O", "2i", 0.4422, 0.8074, 0.0421], ["O", "2i", 0.4586, 0.1819, 0.6025], ["O", "2i", 0.4556, 0.1924, 0.285]], "relaxed_in": "r²SCAN", "before_relaxation": {"source": "a measured one from the Crystallography Open Database", "space_group": "P-1", "cell": {"a": 8.116, "b": 10.426, "c": 11.11, "alpha": 75.09, "beta": 89.91, "gamma": 76.2}, "sites": [["Ag", "1a", 0, 0, 0], ["Ag", "1f", 0.5, 0, 0.5], ["Ag", "2i", 0.0744, 0.6109, 0.0898], ["Ag", "2i", 0.3898, 0.3922, 0.3762], ["In", "1b", 0, 0, 0.5], ["In", "1d", 0.5, 0, 0], ["I", "2i", 0.0317, 0.6203, 0.6012], ["I", "2i", 0.1772, 0.199, 0.1629], ["I", "2i", 0.2303, 0.8115, 0.2822], ["I", "2i", 0.267, 0.1942, 0.692], ["I", "2i", 0.318, 0.8127, 0.7542], ["I", "2i", 0.4796, 0.3768, 0.9193], ["O", "2i", 0.0366, 0.7914, 0.8894], ["O", "2i", 0.0437, 0.8262, 0.1851], ["O", "2i", 0.0463, 0.1954, 0.4259], ["O", "2i", 0.0641, 0.417, 0.2506], ["O", "2i", 0.1426, 0.3941, 0.4943], ["O", "2i", 0.1482, 0.9588, 0.3461], ["O", "2i", 0.2038, 0.6758, 0.4107], ["O", "2i", 0.2104, 0.3374, 0.0373], ["O", "2i", 0.2294, 0.9574, 0.6136], ["O", "2i", 0.2768, 0.0523, 0.0999], ["O", "2i", 0.2784, 0.3355, 0.7524], ["O", "2i", 0.2983, 0.6719, 0.6936], ["O", "2i", 0.3416, 0.0485, 0.8308], ["O", "2i", 0.3579, 0.5909, 0.1886], ["O", "2i", 0.4119, 0.6172, 0.9378], ["O", "2i", 0.4389, 0.8094, 0.0426], ["O", "2i", 0.4589, 0.1773, 0.6079], ["O", "2i", 0.4634, 0.1916, 0.2824]]}}, "notes_on_the_results": {"notes": ["Through their 6 O, Ag1 and Ag2 each share edges with 2 Ag and 2 I, and corners with 2 In and 2 I. Through its 6 O, Ag3 shares edges with 3 Ag and 1 I, and corners with 4 I. Through its 7 O, Ag4 shares edges with 2 Ag and 2 I, and corners with 3 I. Through its 6 O, each In shares corners with 2 Ag and 6 I. Through its 3 to 4 O, each I shares edges with 0 to 2 Ag and 0 to 1 I, and corners with 0 to 3 Ag, 1 In and 0 to 2 I (I–O–I 121 to 126°).", "The formation energy is relative to fcc Ag, tetragonal In, solid I₂ and O₂ molecules.", "The relaxed crystal is itself among the listed phases, and the Materials Project or the COD lists a sample in its space group.", "No moments survive from a start with parallel spins.", "The band gap is direct, at the zone-boundary point k = (0, 0.5, 0). Here k is in the reciprocal axes of the conventional cell.", "Its band edges weren't searched for again with spin–orbit coupling, so its gap with that may be too wide."]}, "run_times": {"relaxation_and_ground_state": ["The learned potential PET-MAD, first guess at the structure, which DFT may not use (56 atoms): 26 s on 4 vCPUs (Intel Xeon).", "Our DFT code, r²SCAN single point, 2 runs (56 atoms): 26 s (12 k-points, spin-polarised) and 42 s (60 k-points) on 16 vCPUs (AMD EPYC).", "Our DFT code, r²SCAN single point (56 atoms, 8 k-points): 24 s on 4 vCPUs (Intel Xeon 6975P-C).", "Our DFT code, r²SCAN relaxation (56 atoms, 12 k-points, 8 steps): 75 s on 4 vCPUs (Intel Xeon 6975P-C).", "Our DFT code, r²SCAN single point with band energies, 2 runs (56 atoms, 12 k-points): 14 s (bands at 7 k-points) and 62 s (bands at 75 k-points) on 16 vCPUs (AMD EPYC).", "Our DFT code, r²SCAN+SOC single point with band energies (56 atoms, 8 k-points, bands at 13 k-points): 5 s on one H100 GPU.", "Together these used 47 vCPU-minutes and 5 s of an H100."]}}